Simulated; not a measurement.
{"formula": "PbSe", "space_group": "Fm-3m", "property": "a dopant's or impurity's charge states, levels and formation energy", "of": {"defect": "Ir on Pb's site"}, "series": ["Guests on Pb's site in PbSe (Fm-3m)", "Ir on Pb's site in different crystals"], "results": {"r²SCAN+rVV10": {"method": {"name": "r²SCAN+rVV10 supercell at one k-point, searched from several starting structures in PBEsol, corrected for its size, and set against HSE06's band edges, with the energies of the states that are stable or nearly so from a larger supercell of 128 atoms at four k-points", "program": "VASP 6.6.1 for the supercells and the alignment of the band edges, and our DFT code for the host's permittivities, gap in HSE06 and competing phases, with our own scripts for the search, the relaxations and the size correction", "known_error": "As it's run here, against 33 measured levels of 4d and 5d metals on a site (21 in Si or Ge), this method was 0.18 eV off on average, or 14% of the gap (35% at worst), and mostly too high, where guessing mid-gap is 26% off. Any that it didn't find in the gap (5) count as at its edge. That passed our mark. For impurities of all sorts it missed our pass mark in Ge, since it lacked over a fifth of the levels and it often mistook the change from one guest to another: 29 levels were 24% of the gap off on average, and mostly too high. The tests of the method as it's run here weren't blind: the calculation, and our rules for which values count, were refined after results on those cases had been seen, though nothing was fitted to them. Formation energies were checked only for 8 interstitial 3d metals in Si, and were 0.43 eV (16%) from measured ones on average, and mostly too low.", "formation_energies": "They are VASP's, all raised by 0.05 eV, which is our DFT code's difference from it on single points at a charge of +1, each with its own elements. That is because VASP's PAW files here are lighter."}, "values": {"host_band_gap_in_HSE06_eV": 0.72, "stable_charges": [1, 0], "transition_levels": [{"charges": "+1/0", "rests_on": "a hydrogen-like model with r²SCAN's band mass", "above_valence_band_eV": 0.72, "below_conduction_band_eV": 0.0, "kind": "shallow donor"}], "formation_energy_with_fermi_level_at_valence_band_top_eV": {"+2": 1.76, "+1": 1.57, "0": 2.29, "-3": 4.66}, "formation_energy_with_fermi_level_in_mid_gap_eV": 1.93, "growth_for_these_energies": {"favours_the_defect": "most", "chemical_potentials_from_elements_at_0_K_eV": {"Ir": 0.0, "Pb": -0.71}, "in_equilibrium_with": ["elemental Ir", "solid IrSe₂ from the Materials Project"]}}, "bader_charges": {"method": "Bader's partition of r²SCAN+rVV10's density in our DFT code, on VASP's structures and spins, in units of e. They are usually much smaller than formal charges.", "by_the_cell's_charge": {"+1": {"guest": 0.36, "atom_that_it_replaces": 0.96, "nearest_neighbours": [{"element": "Se", "count": 6, "mean_charge": -0.76, "in_the_perfect_crystal": -0.96}]}}}, "second_code": {"method": "Our DFT code repeated the stable states in r²SCAN+rVV10 as single points on VASP's structures and spins, with its own PAW files and its own energies of the elements. It then searched each for a lower electronic state, with the spin free and the atoms held. The structures, the band edges, any change in a larger supercell and any hydrogen-like estimate are taken from the first calculation, so those aren't checked.", "formation_energy_from_the_elements_in_mid_gap": {"VASP_eV": 2.6, "dft_eV": 2.65, "difference_as_percent": 1.8}, "search_by_charge": {"+1": "It found no state more than 0.05 eV lower."}}}, "HSE06": {"method": {"name": "HSE06 supercell at one k-point, with the atoms relaxed from where r²SCAN+rVV10 left them after a search in PBEsol, and corrected for its size, with r²SCAN+rVV10's changes of energy in a larger supercell of 128 atoms at four k-points", "program": "Our DFT code, after the semilocal runs in VASP 6.6.1, with our own scripts for the search, the relaxations and the size correction", "known_error": "As it's run here, against 33 measured levels of 4d and 5d metals on a site (21 in Si or Ge), this method was 0.12 eV off on average, or 10% of the gap (32% at worst), and mostly too high, where guessing mid-gap is 26% off. Any that it didn't find in the gap (6) count as at its edge. That passed our mark. For impurities of all sorts it missed our pass mark in Ge, since it lacked over a fifth of the levels and it often mistook the change from one guest to another: 30 levels were 24% of the gap off on average, and mostly too high. The tests of the method as it's run here weren't blind: the calculation, and our rules for which values count, were refined after results on those cases had been seen, though nothing was fitted to them."}, "values": {"host_band_gap_eV": 0.72, "stable_charges": [1, 0], "transition_levels": [{"charges": "+1/0", "rests_on": "a hydrogen-like model with r²SCAN's band mass", "above_valence_band_eV": 0.72, "below_conduction_band_eV": 0.0, "kind": "shallow donor"}]}}, "DD-RSH-CAM": {"method": {"name": "DD-RSH-CAM supercell at one k-point, with the atoms relaxed from where r²SCAN+rVV10 left them after a search in PBEsol, and corrected for its size, with r²SCAN+rVV10's changes of energy in a larger supercell of 128 atoms at four k-points", "program": "Our DFT code, after the semilocal runs in VASP 6.6.1, with our own scripts for the search, the relaxations and the size correction", "known_error": "As it's run here, against 31 measured levels of 4d and 5d metals on a site (21 in Si or Ge), this method was 0.17 eV off on average, or 13% of the gap (32% at worst), and mostly too high, where guessing mid-gap is 25% off. Any that it didn't find in the gap (6) count as at its edge. That passed our mark. It gave no value for 2 more. For impurities of all sorts it missed our pass mark in Ge, since it lacked over a fifth of the levels and it often mistook the change from one guest to another: 30 levels were 23% of the gap off on average, and mostly too high. The tests of the method as it's run here weren't blind: the calculation, and our rules for which values count, were refined after results on those cases had been seen, though nothing was fitted to them."}, "values": {"host_band_gap_eV": 0.54, "stable_charges": [1, 0], "transition_levels": [{"charges": "+1/0", "rests_on": "a hydrogen-like model with r²SCAN's band mass", "above_valence_band_eV": 0.54, "below_conduction_band_eV": 0.0, "kind": "shallow donor"}]}}}, "formation_energy_from_the_elements_in_mid_gap": {"about": "The guest comes from its element at 0 K, and any atom that it replaces returns to its own, so no compound limits their chemical potentials. The Fermi level is in the middle of HSE06's gap, and each method has its own lowest charge there. The elements have r²SCAN's structures and magnetic orders in each method, but for weak moments and moves worth under 0.05 eV, and any change that r²SCAN found in a larger supercell is added in each. Unless it's noted otherwise, the r²SCAN and rev-vdW-DF2 values are VASP's, shifted by our DFT code's difference from it on single points in r²SCAN. The HSE06 value comes from the same code and supercells as its levels, with no dispersion forces. The rev-vdW-DF2 value comes from single points in VASP on r²SCAN's structures and spins, at each charge within 0.5 eV of the lowest in r²SCAN. HSE06's and rev-vdW-DF2's formation energies haven't been checked against measurements. HSE06's value rests on elemental Ir, and a hybrid is poorly suited to a metal with partly filled d bands.", "r²SCAN+rVV10": {"program": "VASP, shifted towards our DFT code", "charge": 1, "energy_eV": 2.65}, "HSE06": {"program": "our DFT code", "charge": 1, "energy_eV": 1.95, "by_charge_with_fermi_level_at_valence_band_top_eV": {"+1": 1.59}}, "rev-vdW-DF2": {"program": "VASP, shifted towards our DFT code", "charge": 1, "energy_eV": 2.46}, "agreement": {"on_the_sign": "they agree", "spread_eV": 0.7, "spread_as_percent_of_the_mean_size": 30}}, "explaining_quantities": {"about": "These are for the first supercell, and the charges that came out stable, except those whose energy is only an estimate. Each functional relaxes from the last one's structure, and stops once it's predicted to gain under 8 meV more (16 in r²SCAN, after its first step), so distances may be a few hundredths of an Å off its own minimum, or still the last one's. One k-point can split bonds that should be equal, by as much as 6% for a soft centre in a narrow gap, and so a splitting of that size doesn't show a real distortion. A guest's move off its site may be false too. Orbitals are Kohn–Sham ones at the supercell's one k-point, which misses the band edges, and count from that functional's own valence-band top with no correction for the cell's charge, so they aren't transition levels. The nearest atoms needn't all be bonded.", "host_band_edges_on_r²SCAN+rVV10's_structure_with_the_mean_potentials_aligned": {"r²SCAN+rVV10": {"valence_band_top_eV": 0.0, "conduction_band_bottom_eV": 0.57}, "HSE06": {"valence_band_top_eV": -0.12, "conduction_band_bottom_eV": 0.6}}, "host_static_permittivity_in_r²SCAN_principal_values": [215.4, 215.4, 215.4], "r²SCAN+rVV10": {"moments_and_shares": "within VASP's atomic spheres", "nearest_atoms_of_the_replaced_atom_Å": {"Se": [3.07, 3.07, 3.07, 3.07, 3.07, 3.07]}, "by_charge": {"+1": {"nearest_atoms_Å": {"Se": [2.56, 2.58, 2.59, 2.6, 2.6, 2.6]}, "guest_off_its_site_Å": 0.01, "largest_move_of_a_host_atom_Å": 0.52, "the_cell's_moment_μB": 0, "highest_filled_orbital": {"eV": -0.16, "percent_on_the_guest": 27}, "lowest_empty_orbital": {"eV": 0.74, "percent_on_the_guest": 25}}}}, "HSE06": {"moments_and_shares": "Hirshfeld's and Voronoi's, in our DFT code", "nearest_atoms_of_the_replaced_atom_Å": {"Se": [3.07, 3.07, 3.07, 3.07, 3.07, 3.07]}, "by_charge": {"+1": {"nearest_atoms_Å": {"Se": [2.52, 2.54, 2.55, 2.56, 2.56, 2.57]}, "guest_off_its_site_Å": 0.01, "largest_move_of_a_host_atom_Å": 0.55, "the_cell's_moment_μB": 0, "highest_filled_orbital": {"eV": -0.26, "percent_on_the_guest": 11}, "lowest_empty_orbital": {"eV": 1.0, "percent_on_the_guest": 8}}}}, "DD-RSH-CAM": {"moments_and_shares": "Hirshfeld's and Voronoi's, in our DFT code", "nearest_atoms_of_the_replaced_atom_Å": {"Se": [3.07, 3.07, 3.07, 3.07, 3.07, 3.07]}, "by_charge": {"+1": {"nearest_atoms_Å": {"Se": [2.52, 2.54, 2.56, 2.56, 2.56, 2.57]}, "guest_off_its_site_Å": 0.01, "largest_move_of_a_host_atom_Å": 0.55, "the_cell's_moment_μB": 0, "highest_filled_orbital": {"eV": -0.33, "percent_on_the_guest": 7}, "lowest_empty_orbital": {"eV": 0.83, "percent_on_the_guest": 8}}}}}, "structure": {"host": {"relaxed_in": "r²SCAN+rVV10", "relaxed_by": "our DFT code", "cell": {"a": 6.141}, "sites": [["Pb", "4a", 0, 0, 0], ["Se", "4b", 0.5, 0.5, 0.5]], "starting_structure": "a measured one from the Crystallography Open Database"}, "defect_in_r²SCAN+rVV10": {"supercell_vectors_Å": [[9.211, 0.0, -9.211], [0.0, 9.211, -9.211], [9.211, 9.211, 0.0]], "the_16_nearest_atoms_from_the_guest_by_charge_Å": {"+1": [["Se", 0.0, 2.56, -0.02], ["Se", -0.01, -2.58, -0.03], ["Se", 0.04, 0.0, 2.58], ["Se", -2.6, -0.01, -0.05], ["Se", -0.04, -0.01, -2.6], ["Se", 2.6, 0.0, 0.01], ["Pb", 0.02, 3.05, 3.0], ["Pb", -3.01, 3.05, -0.02], ["Pb", 0.02, -3.04, 3.02], ["Pb", -3.02, -3.05, -0.02], ["Pb", -3.04, 0.0, 3.03], ["Pb", 3.01, 3.05, 0.0], ["Pb", 0.0, 3.05, -3.02], ["Pb", -0.01, -3.05, -3.03], ["Pb", 3.03, -3.04, 0.01], ["Pb", 3.05, 0.0, -3.05]]}}}, "notes": {"on all the methods": ["Charges from +3 to −3 were calculated, in a supercell of 54 atoms whose images lie 13.0 Å apart. There, at one mean-value k-point, away from Γ, VASP relaxed 87 defect structures with PBEsol, and then, with r²SCAN+rVV10, the best at each charge that the defect held. A relaxation stops, often at its first step in the second functional, once it is predicted to gain under 4 meV more in the first or 8 meV in the second (16 after its first step), and that gain is counted. One that runs out of steps may have up to 50 meV left. The size correction (after Kumagai and Oba) uses a static permittivity of over 200. Of the structures in PBEsol, 48 began from random distortions, at charges of +3, +2, +1, −1, −2 and −3, and 13 of these came to no usable end. Where PBEsol left other forms near the best there, the lowest few were relaxed in r²SCAN+rVV10 too. Last, ten in PBEsol began from the best structure of a nearby charge. That stage, with its finds carried to nearby charges, lowered the first supercell's own state by 0.12 eV at −3. Since the first supercell's size can decide between close structures, one more of them, at a charge of +1, was relaxed in r²SCAN+rVV10 in a larger one too. No clearly lower state came of that.", "Only the nearest neighbours are listed, so longer bonds may be left out.", "Every value leaves out spin–orbit coupling, which in r²SCAN+rVV10 narrows the host's gap by 0.54 eV (95%). It is strong in the 5d shell of Ir, so any level or spin that involves that shell is less sure.", "The host was relaxed with its symmetry kept. On a coarser k-mesh that both codes took, VASP's gap with the supercell's PAW files differs from our DFT code's in HSE06 by +0.020 eV (+2.7%), and in DD-RSH-CAM by +0.061 eV (+11.4%). The conduction-band bottom is set by our DFT code's gap, so depths below it from VASP's cells would change by as much against VASP's own.", "DD-RSH-CAM's share of exact exchange comes from the electronic permittivity in r²SCAN, and wasn't made self-consistent. Fitted to the screening in the random-phase approximation on r²SCAN's bands, its inverse range is 1.19 Å⁻¹.", "Spin–orbit coupling closes the host's gap in r²SCAN, or nearly does, and may invert its bands, so that gap's change may understate how far the edges move.", "The search can still miss a lower structure. In 91 settled defects of a random sample, twelve further random starting structures at each charge that they held lowered the least energy at some Fermi level by over 0.1 eV in 11, in r²SCAN's first supercell. The median of those falls was 0.4 eV (17% of the gap), and the largest 1.9 eV. Counting unstable charges too, 27 of 424 states fell by over 0.1 eV. This record's values include no such further random structures.", "At a charge of −3, the stage with random starts replaced the search's earlier state, for a gain of under 0.5 eV. That earlier state didn't go on to any larger supercell or hybrid, where it could be the lower. ", "To scale any error here, 0.1 eV is 14% of this crystal's gap in HSE06. The tests and other runs of ours that the methods' notes cite mostly used earlier builds of the programs."], "on r²SCAN+rVV10": ["Aligned by the mean electrostatic potential, HSE06's valence-band top lies 0.12 eV below r²SCAN+rVV10's, and its conduction-band bottom 0.03 eV above r²SCAN+rVV10's, whose gap is 0.57 eV with the supercell's settings. Unless it is said below, a deep level stays put while those edges move, so its depth changes by that edge's shift.", "With r²SCAN+rVV10, VASP also relaxed the states that are stable or nearly so in a larger supercell, of 128 atoms whose images lie 17.4 Å apart, and corrected them likewise. That changed their energies by +0.04 eV at +2, −0.01 eV at +1, +0.20 eV at 0, +0.22 eV at −1, +0.20 eV at −2 and +0.21 eV at −3. In that cell they and the perfect crystal were last relaxed with four k-points in place of one, which by itself changed their energies by up to 0.04 eV, except that a state with a trapped or a widely spread carrier kept one, and takes that change from a state without it. The results include those changes, while the structures are the first cell's. Any other charge takes the change of the nearest one that was repeated. Counting from the valence-band top, the first cell alone gave (+1/−3) at 0.72 eV.", "The level (+1/0) is shallow: no deeper state of its electron was found by a search that began in PBEsol, and a hydrogen-like model with a calculated band mass of 0.17 free-electron masses binds it by under 0.01 eV. No negative state was found to be stable in the gap (though the crossing (+1/−3) lies only 0.05 eV inside the conduction band).", "At a charge of +1, it has 6 Se at 2.56 to 2.60 Å, where Pb had 6 Se at 3.07 Å.", "At a charge of −3 it or the atoms near it can rearrange, but the best such structure that was found misses being stable by 0.21 eV where it comes nearest: it has 2 Se at 2.43 Å and 2 Pb at 2.66 to 2.93 Å, where Pb had 6 Se at 3.07 Å (of which 4 Se are now 3.51 to 4.79 Å away), and lies 2.0 Å off the site.", "Where Ir has a partly filled d or f shell, its levels are less sure, since r²SCAN misplaces such a shell.", "With the Fermi level at the valence-band top, the formation energy is 3.62 eV at a charge of −1 and 4.10 eV at −2. By these runs those charges are never stable, and in a larger cell the defect may not keep them.", "At a charge of +3 and +2, where it isn't stable, the last carriers may be the band's own, which only so small a cell holds near the defect.", "The chemical potentials rest on energies at 0 K in r²SCAN+rVV10, by our DFT code, of the elements, the host and any competing phases, each relaxed within its symmetry and searched for lower magnetic states in small cells. Those phases were picked from lists of known and predicted crystals by earlier calculations and learned potentials' estimates, so one may have been missed. Unmeasured cells that seem to be only the host with a little of the guest weren't counted."], "on HSE06": ["Our DFT code then relaxed the perfect cell and eight of the defect's structures in HSE06, on the same lattice but without dispersion forces. The perfect cell's atoms hardly moved. The valence-band top is the perfect cell's highest level, moved by HSE06's step from its k-point to the true top, and the gap of 0.7 eV is HSE06's by our DFT code.", "At each structure's end our DFT code searched for a lower electronic state, with the net spin free. The atoms were held in that search, so it can miss a state that is lower only once they have moved. For the states that count it found none more than 0.03 eV lower.", "With r²SCAN+rVV10, VASP also relaxed the states that are stable or nearly so in a larger supercell, of 128 atoms whose images lie 17.4 Å apart, and corrected them likewise. That changed their energies by +0.04 eV at +2, −0.01 eV at +1, +0.20 eV at 0, +0.22 eV at −1, +0.20 eV at −2 and +0.21 eV at −3. In that cell they and the perfect crystal were last relaxed with four k-points in place of one, which by itself changed their energies by up to 0.04 eV, except that a state with a trapped or a widely spread carrier kept one, and takes that change from a state without it. HSE06 wasn't run in that cell, and its energies at those charges are given the same changes. Any other charge takes the change of the nearest one that was repeated.", "As the Fermi level rises through the gap, the defect's charge goes from +1 to 0. (+1/0) is shallow: no deeper state of its electron was found, and a hydrogen-like model with a calculated band mass of 0.17 free-electron masses binds it by under 0.01 eV. No negative state was found to be stable in the gap (though the crossing (+1/−3) lies only 0.11 eV inside the conduction band).", "Counting from the valence-band top, the study from r²SCAN+rVV10's energies, in the same gap, has (+1/0) shallow, under 0.01 eV from the conduction-band bottom by a hydrogen-like model.", "At a charge of +1, it has 6 Se at 2.52 to 2.57 Å, where Pb had 6 Se at 3.07 Å.", "At a charge of −3 it can rearrange, but the best such structure that was found misses being stable by 0.43 eV where it comes nearest: it has 2 Se at 2.41 Å and 2 Pb at 2.64 to 2.92 Å, where Pb had 6 Se at 3.07 Å (of which 4 Se are now 3.51 to 4.83 Å away), and lies 2.0 Å off the site.", "The defect's own relaxation in HSE06 gained 0.04 eV at +3, 0.05 eV at +2, 0.04 eV at +1, 0.04 eV at 0, 0.03 eV at −1, 0.03 eV at −2 and 0.03 eV at −3.", "Where Ir has a partly filled d or f shell, its levels are less sure, since its starting structures and spins come from semilocal functionals, and a hybrid too can misplace such a shell.", "These further numbers aren't settled. Another state at a charge of 0 isn't counted, since some of the charge is in a band. If it is counted, then by HSE06's own states, at +3, +2, +1, 0, −1, −2 and −3, (+1/0) lies 0.34 eV inside the conduction band. The energy of so spread an electron depends on the cell. At its one k-point, the perfect crystal's lowest empty level lies 0.36 eV above the conduction-band bottom, and the electron gains up to 0.08 eV by exchange with itself.", "A shallow level's depth isn't the hybrid's own, since the model takes the mass and permittivity that the study in r²SCAN used."], "on DD-RSH-CAM": ["Our DFT code then relaxed the perfect cell and eight of the defect's structures in DD-RSH-CAM, on the same lattice but without dispersion forces. The perfect cell's atoms hardly moved. The valence-band top is the perfect cell's highest level, moved by DD-RSH-CAM's step from its k-point to the true top, and the gap of 0.5 eV is DD-RSH-CAM's by our DFT code. DD-RSH-CAM's share of exact exchange falls from 100% at short range to 6% at long range, which is the inverse of the crystal's electronic permittivity, and is half way between at 0.4 Å.", "At each structure's end our DFT code searched for a lower electronic state, with the net spin free. The atoms were held in that search, so it can miss a state that is lower only once they have moved. For the states that count it found none more than 0.03 eV lower.", "With r²SCAN+rVV10, VASP also relaxed the states that are stable or nearly so in a larger supercell, of 128 atoms whose images lie 17.4 Å apart, and corrected them likewise. That changed their energies by +0.04 eV at +2, −0.01 eV at +1, +0.20 eV at 0, +0.22 eV at −1, +0.20 eV at −2 and +0.21 eV at −3. In that cell they and the perfect crystal were last relaxed with four k-points in place of one, which by itself changed their energies by up to 0.04 eV, except that a state with a trapped or a widely spread carrier kept one, and takes that change from a state without it. DD-RSH-CAM wasn't run in that cell, and its energies at those charges are given the same changes. Any other charge takes the change of the nearest one that was repeated.", "As the Fermi level rises through the gap, the defect's charge goes from +1 to 0. (+1/0) is shallow: no deeper state of its electron was found, and a hydrogen-like model with a calculated band mass of 0.17 free-electron masses binds it by under 0.01 eV. No negative state was found to be stable in the gap (though the crossing (+1/−2) lies only 0.24 eV inside the conduction band).", "Counting from the valence-band top, the study from r²SCAN+rVV10's energies, in HSE06's gap of 0.7 eV, has (+1/0) shallow, under 0.01 eV from the conduction-band bottom by a hydrogen-like model.", "At a charge of +1, it has 6 Se at 2.52 to 2.57 Å, where Pb had 6 Se at 3.07 Å.", "At a charge of −3 it can rearrange, but the best such structure that was found misses being stable by 0.74 eV where it comes nearest: it has 2 Se at 2.41 Å and 1 Pb at 2.64 Å, where Pb had 6 Se at 3.07 Å (of which 4 Se are now 3.51 to 4.82 Å away), and lies 2.0 Å off the site.", "In DD-RSH-CAM some of the charge is in a band at a charge of +3, so that state is left out.", "The defect's own relaxation in DD-RSH-CAM gained 0.05 eV at +2, 0.03 eV at +1, 0.04 eV at 0, 0.03 eV at −1, 0.02 eV at −2 and 0.03 eV at −3.", "Where Ir has a partly filled d or f shell, its levels are less sure, since its starting structures and spins come from semilocal functionals, and a hybrid too can misplace such a shell.", "These further numbers aren't settled. Another state at a charge of 0 isn't counted, since some of the charge is in a band. If it is counted, then by DD-RSH-CAM's own states, at +3, +2, +1, 0, −1, −2 and −3, (+1/0) lies 0.35 eV inside the conduction band. The energy of so spread an electron depends on the cell. At its one k-point, the perfect crystal's lowest empty level lies 0.36 eV above the conduction-band bottom, and the electron gains up to 0.10 eV by exchange with itself.", "A shallow level's depth isn't the hybrid's own, since the model takes the mass and permittivity that the study in r²SCAN used."]}, "run_times": ["HSE06 single point, with a search for lower states, in our DFT code (54 atoms): 607 s on 8 vCPUs (AMD EPYC).", "HSE06 relaxation, with a search for lower states, in our DFT code, 9 runs (54 atoms): 148 to 3,129 s each on 8 vCPUs (AMD EPYC, Intel Xeon).", "HSE06 band edges of the host in our DFT code (2 atoms): 20 s on 16 vCPUs (Intel Xeon).", "DD-RSH-CAM single point, with a search for lower states, in our DFT code (54 atoms): 365 s on 8 vCPUs (AMD EPYC).", "DD-RSH-CAM relaxation, with a search for lower states, in our DFT code, 9 runs (54 atoms): 186 to 4,027 s each on 8 vCPUs (AMD EPYC, Intel Xeon).", "DD-RSH-CAM band edges of the host in our DFT code (2 atoms): 16 s on 16 vCPUs (Intel Xeon).", "HSE06 single point of a reference in our DFT code, 2 runs (1 atoms): 13 to 16 s each on 8 vCPUs (AMD EPYC, Intel Xeon).", "r²SCAN+rVV10 single point, with a search for lower states, in our DFT code, 2 runs (54 atoms): 116 to 124 s each on 8 vCPUs (AMD EPYC, Intel Xeon).", "r²SCAN+rVV10 single point of a reference in our DFT code, 2 runs (1 atoms): 3 to 10 s each on 8 vCPUs (AMD EPYC, Intel Xeon)."]}